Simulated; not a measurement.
{"formula": "Sr4Rh2CuZn", "space_group": "P-6m2", "property": "Bader charges", "method": {"name": "r²SCAN+rVV10, with Bader's analysis of the density", "program": "our DFT code", "known_error": "In our tests on over 100 crystals, our DFT code's and VASP's mean charges of an element differed by 0.01 e in the median, and by about 0.3 e at most, in perchlorates, where our DFT code's match a calculation with all the electrons."}, "notes": ["Sites are numbered by element in the order of the structure's list, and are given only where an element's atoms differ by 0.05 e or more.", "A Bader charge is not an oxidation state: in a salt it's usually smaller, and in an alloy it also counts how the atoms share the space.", "Our own script averages the atoms' charges, and gives any maximum of the density on a bond between two like atoms of a non-metal or metalloid to those atoms.", "Electrons between the atoms, as in an electride, count as an atom's unless the density has a maximum there."], "values": {"mean_charges_e": {"Sr": 0.95, "Rh": -1.45, "Cu": -0.56, "Zn": -0.34}, "charges_of_unlike_sites_e": {"Rh1": -1.35, "Rh2": -1.54}, "mean_basin_volumes_Å3": {"Sr": 35.2, "Rh": 33.1, "Cu": 21.7, "Zn": 21.8}}, "structure": {"cell": {"a": 4.279, "c": 15.794}, "sites": [["Sr", "2g", 0, 0, 0.3713], ["Sr", "2h", "1/3", "2/3", 0.1233], ["Rh", "1e", "2/3", "1/3", 0], ["Rh", "1f", "2/3", "1/3", 0.5], ["Cu", "1a", 0, 0, 0], ["Zn", "1d", "1/3", "2/3", 0.5]], "relaxed_in": "r²SCAN+rVV10", "starting_structure": "a calculated one from the Open Quantum Materials Database"}, "ground_state": {"method": "r²SCAN+rVV10", "program": "our DFT code", "energy_above_hull_meV_per_atom": 3, "magnetic_order": "none"}, "run_times": {"this_property": ["Our DFT code, r²SCAN+rVV10 single point with Bader charges (8 atoms, 576 k-points): 59 s on 4 vCPUs (AMD EPYC)."]}}